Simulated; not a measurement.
{"property": "hyperfine couplings of a paramagnetic defect, as ESR and ENDOR would see them", "host": "cubic BN", "formula": "BN", "defect": "Si on a site of B next to a vacancy of B", "symbol": "Si_B–v_B", "charge": 0, "spin_S": "1", "method": "Every coupling is calculated by DFT, and not measured, in the plane-wave PAW program VASP 6.6.1 (a patched build), with the tensors as in Szász, Hornos, Marsman and Gali (Phys. Rev. B 88, 075202). Each is under its method's name: the screened hybrid HSE06; DD-PBE0, an unscreened hybrid with a share of 1/ε∞ = 0.224 of exact exchange (with ε∞ from r²SCAN in our DFT code); the meta-GGA r²SCAN; or the GGA PBEsol. With less exact exchange a trapped carrier tends to spread further. The cell has 216 sites, on r²SCAN's lattice from our DFT code, with the Γ point alone, a cutoff of 400 eV and the PAW files B, N and Si_GW. The starting structure and the spin came from an earlier search over sites, shapes and spins, in r²SCAN and HSE06 in our DFT code. HSE06 relaxed it at that spin, aiming at forces under 0.05 eV/Å. Each method was then made self-consistent at that one structure and spin, from HSE06's orbitals. The contact term includes VASP's perturbative term for the core's polarisation at B and N, which VASP finds with a GGA's potential in every method. It leaves out the frozen core's polarisation at Si. No zero-field splitting is given, since this method can't give one for spins on heavier atoms or on separate anions. The calculation is scalar-relativistic, with no spin–orbit coupling, and so has no g shift and no orbital term. It has no vibrations either. Nuclear spins, moments and abundances are from EasySpin's table, after Stone (IAEA INDC(NDS)-0658 and 0650).", "lab_check": "For nuclei other than transition-metal guests' own, the method passed its check against 73 measured couplings of 45 centres: HSE06's median error in a coupling's size was 7%, with 65 within 30%. DD-PBE0's was 7%, r²SCAN's 10% and PBEsol's 19%. HSE06's median error in 16 measured quadrupole couplings' sizes was 8%, and 58 of 71 centres had the point group of their source's model. Signs weren't checked, and many of the measured values were read from abstracts or from others' tables. Another 8 measured centres have no finished calculation.", "known_error": "In tests in HSE06 on a few centres, the largest coupling of the atom with the most spin changed by up to 7% in a cell twice as large (5 centres, in SiC, AlN, Si₃N₄ and HfO₂), by up to 3% with a higher cutoff and finer grids (9 centres), and by under 1% when relaxed further (10). In the first two of those tests, weaker couplings changed by up to 11% and 6%. All of those were at the Γ point. For five more centres in smaller cells of InGaZnO₄, In₂O₃ and ZnO, three of them at a mean-value point, the higher cutoff and finer grids changed none by over 4%. In narrower gaps the spin reaches further, and the errors are larger: for Se⁺ in Si, in PBEsol, 512 sites on a mesh changed the nearest Si's coupling by about 20%, and a weaker one by over a factor of two. Each PAW file was tested on a few small radicals or free ions, against all-electron X2C in PySCF in the same functional, with the coupling's operator by our own code. Each isotope below has VASP's error in a for the worst test with s-like spin, and for the worst with pure p or d spin, whose a comes from polarisation alone, where there was such a test. Those errors are percentages of the all-electron HSE06 value, and a positive one lies on the side away from zero. With p or d spin, much of r²SCAN's and PBEsol's difference from HSE06 in a is this error in the core's treatment, so b and the atoms' spins compare the functionals more fairly. The field gradients weren't tested in that way. Quadrupole couplings of B, Zn, Ga, Ge and In may be somewhat off. Searching 61 defects again, with three times the random moves, found a lower state at 7 of their 183 stable charges (4%).", "definitions": "Couplings are for H = S·A·I, with the state's whole spin S, and include the sign of the isotope's magnetic moment. The isotropic part a is the contact term. The axial part b is half of the dipolar principal value of largest size, so an axial tensor has a + 2b along its axis and a − b across it. At g = 2, 28.0 MHz splits a line by 1 mT. Vzz is the electric field gradient's principal value of largest size, and η is |Vxx − Vyy|/|Vzz|. In the methods other than HSE06, b and Vzz are from the principal values whose axes lie nearest to HSE06's. An atom's spin is the net spin, in electrons, of all the space that is nearer to it than to any other atom, so a vacancy's is shared among its neighbours. The parts by angular momentum are those within its PAW sphere, which misses much of a diffuse orbital and can take in some of a neighbour's. Places are in Å from the defect's middle. They and the axes are in the Cartesian frame of the primitive cell below. A small v is a vacancy.", "structure_in_HSE06": {"in_words": "One Si lies on a 4-fold site of B, with 4 N at 1.62 to 1.72 Å. A 4-fold site of B is empty, 2.47 Å from the Si.", "atoms_as_element_x_y_z_spin": ["Si -0.87 0.87 -0.02 0.00", "N 0.00 0.00 -1.07 0.02", "N -0.09 -1.85 1.02 0.46", "N -1.89 -0.04 0.99 0.00", "N 0.04 1.90 0.99 0.00", "N 1.85 0.09 1.02 0.46", "N -1.90 1.90 -0.94 0.00", "N 1.87 -1.87 -0.98 0.68"]}, "spin_on_all_atoms_by_element": {"HSE06": {"B": -0.03, "N": 2.03, "Si": 0.0}, "DD-PBE0": {"B": -0.03, "N": 2.03, "Si": 0.0}, "r²SCAN": {"B": -0.05, "N": 2.05, "Si": 0.0}, "PBEsol": {"B": 0.03, "N": 1.96, "Si": 0.01}}, "isotopes": {"²⁹Si": {"I": "1/2", "γ/2π_MHz/T": -8.465, "natural_abundance_percent": 4.6832, "tests_on_radicals": {"with s-like spin": {"all_electron_a_in_HSE06_MHz": -416, "VASP's_error_percent": {"HSE06": 1, "r²SCAN": -5, "PBEsol": 2}}, "with pure p spin": {"all_electron_a_in_HSE06_MHz": -145, "VASP's_error_percent": {"HSE06": 3, "r²SCAN": -15, "PBEsol": 8}}, "VASP's_error_in_b_in_HSE06_percent": -1}}, "¹⁴N": {"I": "1", "γ/2π_MHz/T": 3.078, "Q_barn": 0.02044, "natural_abundance_percent": 99.632, "tests_on_radicals": {"with s-like spin": {"all_electron_a_in_HSE06_MHz": 127, "VASP's_error_percent": {"HSE06": 2, "r²SCAN": 13, "PBEsol": 5}}, "with pure p spin": {"all_electron_a_in_HSE06_MHz": 26.2, "VASP's_error_percent": {"HSE06": 6, "r²SCAN": 67, "PBEsol": 22}}, "VASP's_error_in_b_in_HSE06_percent": 3}}, "¹¹B": {"I": "3/2", "γ/2π_MHz/T": 13.663, "Q_barn": 0.04059, "natural_abundance_percent": 80.1, "tests_on_radicals": {"with s-like spin": {"all_electron_a_in_HSE06_MHz": 375, "VASP's_error_percent": {"HSE06": 1, "r²SCAN": 2, "PBEsol": 4}}, "with pure p spin": {"all_electron_a_in_HSE06_MHz": -22.0, "VASP's_error_percent": {"HSE06": 99, "r²SCAN": -81, "PBEsol": 5}}, "VASP's_error_in_b_in_HSE06_percent": 2}}}, "about_the_shells": "No symmetry was imposed on the runs. The approximate point group has those of the crystal's operations that keep the nearby atoms within 0.07 Å (0.2 Å in a flexible network, if its bonds match), and the main spins and their couplings within 15%, in HSE06 or on a mesh if one was run. Spins and tensors are averaged over it, since the supercell and its k-point often have less symmetry than the defect. Where they split like nuclei by more than that, the group found is too low. A shell is the nuclei of one element that lie about as far from the defect's middle and whose principal values match within about 5% of the largest, by symmetry or by chance. Its values are their mean, and its place, neighbours and axis are those of one of them. Only the defect's own atoms, those with the most spin and the most strongly coupled are given, and none that lies nearly as close to the defect's image in the next cell. The values are for one frozen structure, whose spin can be gathered on fewer atoms than ESR finds. A real centre that hops or tunnels between like distortions shows their average, and one on another of the host's sites may differ.", "approximate_point_group": "Cs", "shells": [{"nucleus": "²⁹Si", "count": 1, "role": "the defect's own", "place_Å": "-0.87 0.87 -0.02", "from_the_nearest_atom_with_the_most_spin_Å": 4.0, "neighbours": "4 N at 1.62 to 1.72 Å", "spin_on_each_atom": {"HSE06": 0.003, "DD-PBE0": 0.003, "r²SCAN": 0.004, "PBEsol": 0.005}, "spin_in_its_sphere_in_HSE06": {"p": 0.001, "d": 0.002}, "isotropic_a_MHz": {"HSE06": -0.65, "DD-PBE0": -0.68, "r²SCAN": -0.66, "PBEsol": -0.83}, "axial_b_MHz": {"HSE06": 0.26, "DD-PBE0": 0.27, "r²SCAN": 0.28, "PBEsol": 0.34}, "principal_values_in_HSE06_MHz": [-1.13, -0.7, -0.13]}, {"nucleus": "¹⁴N", "count": 1, "role": "the one with the most spin in HSE06", "place_Å": "1.87 -1.87 -0.98", "neighbours": "3 B at 1.52 to 1.53 Å", "spin_on_each_atom": {"HSE06": 0.681, "DD-PBE0": 0.674, "r²SCAN": 0.662, "PBEsol": 0.577}, "spin_in_its_sphere_in_HSE06": {"s": 0.027, "p": 0.484}, "isotropic_a_MHz": {"HSE06": 26.3, "DD-PBE0": 25.4, "r²SCAN": 34.3, "PBEsol": 18.6}, "core's_part_of_a_in_HSE06_MHz": -18.0, "axial_b_MHz": {"HSE06": 18.1, "DD-PBE0": 18.0, "r²SCAN": 17.8, "PBEsol": 15.2}, "principal_values_in_HSE06_MHz": [62.5, 8.36, 7.98], "axis_of_b_in_HSE06": "-0.58 0.58 0.58", "quadrupole_coupling_eQVzz/h_MHz": {"HSE06": 2.7, "DD-PBE0": 2.65, "r²SCAN": 2.49, "PBEsol": 1.81}, "η_in_HSE06": 0.01}, {"nucleus": "¹⁴N", "count": 2, "place_Å": "-0.09 -1.85 1.02", "from_the_nearest_atom_with_the_most_spin_Å": 2.8, "neighbours": "3 B at 1.50 to 1.52 Å", "spin_on_each_atom": {"HSE06": 0.459, "DD-PBE0": 0.456, "r²SCAN": 0.438, "PBEsol": 0.408}, "spin_in_its_sphere_in_HSE06": {"s": 0.022, "p": 0.33}, "isotropic_a_MHz": {"HSE06": 23.5, "DD-PBE0": 22.8, "r²SCAN": 25.8, "PBEsol": 16.7}, "core's_part_of_a_in_HSE06_MHz": -12.2, "axial_b_MHz": {"HSE06": 12.3, "DD-PBE0": 12.2, "r²SCAN": 11.8, "PBEsol": 10.6}, "principal_values_in_HSE06_MHz": [48.1, 11.4, 11.0], "axis_of_b_in_HSE06": "0.61 0.59 -0.52", "quadrupole_coupling_eQVzz/h_MHz": {"HSE06": 0.94, "DD-PBE0": 0.91, "r²SCAN": 0.72, "PBEsol": 0.57}, "η_in_HSE06": 0.34}, {"nucleus": "¹¹B", "count": 1, "place_Å": "2.68 -2.68 0.02", "from_the_nearest_atom_with_the_most_spin_Å": 1.52, "neighbours": "4 N at 1.52 to 1.58 Å", "spin_on_each_atom": {"HSE06": -0.007, "DD-PBE0": -0.007, "r²SCAN": -0.009, "PBEsol": -0.001}, "spin_in_its_sphere_in_HSE06": {"s": -0.004, "p": -0.013}, "isotropic_a_MHz": {"HSE06": -10.0, "DD-PBE0": -9.76, "r²SCAN": -11.6, "PBEsol": -7.01}, "core's_part_of_a_in_HSE06_MHz": 1.05, "axial_b_MHz": {"HSE06": 1.42, "DD-PBE0": 1.41, "r²SCAN": 1.35, "PBEsol": 1.22}, "principal_values_in_HSE06_MHz": [-11.9, -11.0, -7.18], "axis_of_b_in_HSE06": "0.56 -0.56 0.60", "quadrupole_coupling_eQVzz/h_MHz": {"HSE06": 0.34, "DD-PBE0": 0.35, "r²SCAN": 0.38, "PBEsol": 0.38}, "η_in_HSE06": 0.87}, {"nucleus": "¹¹B", "count": 2, "place_Å": "2.68 -0.86 -1.80", "from_the_nearest_atom_with_the_most_spin_Å": 1.53, "neighbours": "4 N at 1.53 to 1.58 Å", "spin_on_each_atom": {"HSE06": -0.006, "DD-PBE0": -0.005, "r²SCAN": -0.008, "PBEsol": 0.0}, "spin_in_its_sphere_in_HSE06": {"s": -0.004, "p": -0.012}, "isotropic_a_MHz": {"HSE06": -9.76, "DD-PBE0": -9.51, "r²SCAN": -11.4, "PBEsol": -6.97}, "core's_part_of_a_in_HSE06_MHz": 0.97, "axial_b_MHz": {"HSE06": 1.57, "DD-PBE0": 1.56, "r²SCAN": 1.48, "PBEsol": 1.34}, "principal_values_in_HSE06_MHz": [-11.7, -10.9, -6.62], "axis_of_b_in_HSE06": "0.53 0.63 -0.57", "quadrupole_coupling_eQVzz/h_MHz": {"HSE06": 0.32, "DD-PBE0": 0.32, "r²SCAN": 0.35, "PBEsol": 0.36}, "η_in_HSE06": 0.8}, {"nucleus": "¹¹B", "count": 2, "place_Å": "2.67 -0.87 1.83", "from_the_nearest_atom_with_the_most_spin_Å": 3.09, "neighbours": "4 N at 1.50 to 1.58 Å", "spin_on_each_atom": {"HSE06": -0.007, "DD-PBE0": -0.007, "r²SCAN": -0.008, "PBEsol": -0.002}, "spin_in_its_sphere_in_HSE06": {"s": -0.003, "p": -0.011}, "isotropic_a_MHz": {"HSE06": -7.45, "DD-PBE0": -7.27, "r²SCAN": -8.44, "PBEsol": -5.33}, "core's_part_of_a_in_HSE06_MHz": 0.81, "axial_b_MHz": {"HSE06": 0.99, "DD-PBE0": 0.99, "r²SCAN": 0.94, "PBEsol": 0.89}, "principal_values_in_HSE06_MHz": [-8.79, -8.1, -5.47], "axis_of_b_in_HSE06": "0.61 -0.45 0.65", "quadrupole_coupling_eQVzz/h_MHz": {"HSE06": -0.58, "DD-PBE0": -0.58, "r²SCAN": -0.63, "PBEsol": -0.61}, "η_in_HSE06": 0.32}, {"nucleus": "¹¹B", "count": 2, "place_Å": "-0.92 -0.92 1.86", "from_the_nearest_atom_with_the_most_spin_Å": 4.1, "neighbours": "4 N at 1.51 to 1.58 Å", "spin_on_each_atom": {"HSE06": -0.002, "DD-PBE0": -0.002, "r²SCAN": -0.003, "PBEsol": 0.003}, "spin_in_its_sphere_in_HSE06": {"s": -0.003, "p": -0.007}, "isotropic_a_MHz": {"HSE06": -6.49, "DD-PBE0": -6.3, "r²SCAN": -7.49, "PBEsol": -4.5}, "core's_part_of_a_in_HSE06_MHz": 0.57, "axial_b_MHz": {"HSE06": 1.26, "DD-PBE0": 1.26, "r²SCAN": 1.2, "PBEsol": 1.17}, "principal_values_in_HSE06_MHz": [-8.08, -7.42, -3.97], "axis_of_b_in_HSE06": "0.60 -0.55 -0.58", "quadrupole_coupling_eQVzz/h_MHz": {"HSE06": 0.65, "DD-PBE0": 0.65, "r²SCAN": 0.68, "PBEsol": 0.65}, "η_in_HSE06": 0.93}, {"nucleus": "¹¹B", "count": 2, "place_Å": "-0.91 -2.66 0.02", "from_the_nearest_atom_with_the_most_spin_Å": 3.06, "neighbours": "4 N at 1.52 to 1.59 Å", "spin_on_each_atom": {"HSE06": -0.001, "DD-PBE0": -0.001, "r²SCAN": -0.002, "PBEsol": 0.004}, "spin_in_its_sphere_in_HSE06": {"s": -0.003, "p": -0.006}, "isotropic_a_MHz": {"HSE06": -6.01, "DD-PBE0": -5.85, "r²SCAN": -7.17, "PBEsol": -4.27}, "core's_part_of_a_in_HSE06_MHz": 0.47, "axial_b_MHz": {"HSE06": 1.27, "DD-PBE0": 1.26, "r²SCAN": 1.2, "PBEsol": 1.14}, "principal_values_in_HSE06_MHz": [-7.71, -6.85, -3.48], "axis_of_b_in_HSE06": "0.61 0.53 0.59", "quadrupole_coupling_eQVzz/h_MHz": {"HSE06": -0.49, "DD-PBE0": -0.49, "r²SCAN": -0.54, "PBEsol": -0.53}, "η_in_HSE06": 0.62}], "agreement_between_methods": {"about": "Each is against HSE06. The overlap is 1 − Σ|s − s′|/Σ(|s| + |s′|) over all atoms, and is 1 where their spins are the same. The counts and the mean are over the shells above that have a principal value of 5 MHz or more in HSE06, and the mean is of the changes' sizes, in the principal value whose axis lies nearest to that of HSE06's largest. DD-PBE0 has nearly HSE06's share of exact exchange in this host, so their agreement is little test.", "DD-PBE0": {"overlap_of_the_atoms'_spins": 0.99, "shells_with_the_same_sign_of_a": "7 of 7", "same_strongest_shell": true, "mean_change_in_the_largest_principal_value_percent": 2}, "r²SCAN": {"overlap_of_the_atoms'_spins": 0.96, "shells_with_the_same_sign_of_a": "7 of 7", "same_strongest_shell": true, "mean_change_in_the_largest_principal_value_percent": 11}, "PBEsol": {"overlap_of_the_atoms'_spins": 0.9, "shells_with_the_same_sign_of_a": "7 of 7", "same_strongest_shell": true, "mean_change_in_the_largest_principal_value_percent": 24}}, "host_crystal": {"space_group": "F-43m", "primitive_cell_Å": ["1.8049 -1.8049 0.0000", "-1.8049 0.0000 -1.8049", "1.8049 1.8049 0.0000"], "supercell_matrix": [[-3, 0, 3], [-3, 0, -3], [-3, -6, -3]], "nearest_image_Å": 10.8}, "run_times": ["a rough start in PBEsol or PBEsol+U, an HSE06 relaxation, and the couplings in HSE06 and then in the three other methods, in VASP (215 atoms): 2,851 s on 16 vCPUs (AMD EPYC)."]}